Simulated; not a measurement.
{"formula": "Co2MnNb4Se12", "space_group": "C2/m", "property": "band gap", "method": {"name": "HSE06, without phonons or spin–orbit coupling", "program": "dft", "known_error": "In our tests HSE06 left no gap in two magnets that are measured to have one of about 1 eV or more."}, "notes": ["The calculation keeps the crystal's symmetry, so it could miss a gap that needs orbitals or charges to order, or atoms to pair.", "The remaining notes are on the crystal's structure and ground state.", "Without a U, r²SCAN+rVV10 can turn an insulating sulfide or selenide with moments into a metal, as r²SCAN did GaV₄S₈ in our tests, though most such metals had no gap in HSE06 either.", "r²SCAN+rVV10 can give a metal moments that are too large, or that the real one lacks, and can choose the wrong order."], "values": {"band_gap_eV": 0.0}, "structure": {"cell": {"a": 13.126, "b": 3.402, "c": 19.168, "beta": 109.11}, "sites": [["Co", "4i", 0.2259, 0, 0.2806], ["Mn", "2a", 0, 0, 0], ["Nb", "4i", 0.2605, 0, 0.5943], ["Nb", "4i", 0.3818, 0, 0.8527], ["Se", "4i", 0.0409, 0, 0.8866], ["Se", "4i", 0.1266, 0, 0.4529], ["Se", "4i", 0.1897, 0, 0.0709], ["Se", "4i", 0.1899, 0, 0.7659], ["Se", "4i", 0.3742, 0, 0.3892], ["Se", "4i", 0.4038, 0, 0.721]], "relaxed_in": "r²SCAN+rVV10", "starting_structure": "a calculated one from the Open Quantum Materials Database"}, "ground_state": {"method": "r²SCAN+rVV10", "program": "dft", "energy_above_hull_meV_per_atom": 28, "band_gap_eV": 0.0, "magnetic_order": "ferrimagnetic"}, "notes_on_the_results": {"notes": ["Neither spin has a gap at the Fermi level in HSE06."]}, "run_times": {"this_property": ["HSE06 single point with band energies, 2 runs (38 atoms, 9 k-points, bands at 3 k-points, spin-polarised): 2.5 to 5.0 min each on 32 vCPUs (Intel Xeon).", "PBEsol+U single point, 6 runs (38 atoms, 9 k-points, spin-polarised): 12 to 58 s each on 16 vCPUs, summing to 2.5 min.", "PBEsol+U search for the lowest filling of the orbitals (38 atoms, 9 k-points, spin-polarised, light settings): 5.8 min on 16 vCPUs (AMD EPYC).", "Together these used 6.2 vCPU-hours."]}}